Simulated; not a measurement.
{"formula": "TlCl3", "space_group": "C2/m", "property": "spin–orbit splittings at the band edges", "method": {"name": "r²SCAN with spin–orbit coupling", "program": "dft", "known_error": "In our tests on 11 semiconductors with no atom heavier than tellurium, r²SCAN's split-off energies were typically 5% under the measured ones (in Carrier and Wei, arXiv:cond-mat/0403409), while its gaps are usually too narrow, and its spin splittings have had only one test against measurement (Sakano et al., arXiv:1205.3005)."}, "notes": ["The bands, and so the gap, were made self-consistent with spin–orbit coupling, with no atom moved.", "The crystal has an inversion, which with time reversal keeps every level twofold, so no band's spins are split.", "Coordinates of k are in the reciprocal axes of the conventional cell.", "The remaining notes are on the crystal's structure and ground state.", "The gap of a halide in r²SCAN+rVV10 is typically 25 to 35% too narrow, by our tests."], "values": {"r²SCAN_gap_without_the_coupling_eV": 2.56, "r²SCAN_gap_with_the_coupling_eV": 2.57, "valence_top_at": "near k = (0.07, 1, −0.07)", "conduction_bottom_at": "Γ", "valence_spin_splitting_meV": 0, "valence_spin_splitting_coefficient_α_eV_Å": 0, "conduction_spin_splitting_meV": 0, "conduction_spin_splitting_coefficient_α_eV_Å": 0}, "structure": {"cell": {"a": 6.576, "b": 11.373, "c": 6.296, "beta": 109.95}, "sites": [["Tl", "4g", 0, 0.1664, 0], ["Cl", "4i", 0.2326, 0, 0.2535], ["Cl", "8j", 0.2457, 0.1731, 0.7511]], "relaxed_in": "r²SCAN+rVV10", "starting_structure": "a calculated one from the Materials Project"}, "ground_state": {"method": "r²SCAN+rVV10", "program": "dft", "energy_above_hull_meV_per_atom": 0, "magnetic_order": "none"}, "notes_on_the_results": {"notes": ["Without the coupling, neither edge is a threefold level that lies clear of the other bands, so no split-off energy is given."]}, "run_times": {"this_property": ["r²SCAN single point, 2 runs (8 atoms): 10 s (36 k-points) and 21 s (192 k-points) on 4 vCPUs (Intel Xeon).", "r²SCAN single point with band energies, 3 runs (8 atoms, 36 k-points): from 9 s (bands at 55 k-points) to 16 s (bands at 119 k-points) on 4 vCPUs, summing to 36 s.", "r²SCAN+SOC single point with band energies (8 atoms, 36 k-points, with a search for the band edges over many further k-points): 9 s on 16 vCPUs (Intel Xeon).", "Together these used 6.9 vCPU-minutes."]}}